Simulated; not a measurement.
{"property": "binding energies and charge levels of a defect pair", "host": "diamond", "formula": "C", "space_group": "Fd-3m", "defect": "Al on a site of C next to an interstitial H", "symbol": "Al_C–H_i", "method": "The defects' values and the gaps are calculated by DFT, and not measured. The main ones are the hybrid HSE06's, with r²SCAN's beside them where those were obtained. The program is the DFT code, a plane-wave PAW code, at 420 eV, with one mean-value k-point in each supercell. In every functional the cell is held at r²SCAN's lattice, and the host's sites and the distances between them are r²SCAN's. At each charge r²SCAN relaxed many starts in the small cell (sites, bonds made or broken, spins and random moves), and the best of those in the main cell. HSE06 then relaxed the best few at the charges that might be stable, with further starts where a carrier might settle on one atom. In the main cell the lowest states' energies add r²SCAN's change from that k-point to a 2×2×2 mesh. Charged cells have Kumagai and Oba's correction (Phys. Rev. B 89, 195205), by our own code, with the static permittivity. Band edges are the perfect crystal's in the same functional, a hybrid's from a coarse mesh plus r²SCAN's change to a fine one, and they aren't shifted to the measured gap. As a check of the size, r²SCAN's lowest structures were relaxed again in the large cell. There is no spin–orbit coupling, dispersion term or vibrational energy. Each run's spin is collinear and fixed. Open shells with no net spin were tried only on dangling bonds in a covalent crystal, or where some moments had turned over by themselves. Holes on separate anions were mostly tried only with parallel spins, so their net spin is undecided.", "known_error": "Against 60 measured levels of pairs, most of them in Si and none a deep one in an oxide, this method's HSE06 missed by 0.09 eV on average and by at most 0.42, so close levels or spins may be in the wrong order, and 14 of the 60 came out metastable or at or beyond a band's edge. Against 18 measured binding energies HSE06 missed by 0.21 eV on average and by at most 0.74, nearly always binding too strongly. Other functionals' values weren't checked against measurements. Levels in wide-gap oxides and nitrides are probably less sure, since they move with the share of exact exchange. The large cell moved about 95% of r²SCAN's levels and bindings by 0.09 eV or less, though it tends to move a layered host's further. Searching 61 defects again, with three times the random moves, found a lower state in HSE06 for 5 of them, by 0.2 to 0.5 eV, and at 7 of 183 stable charges.", "definitions": "The two parts are nearest neighbours of their kinds of site, and an interstitial lies beside its partner or on an atom beside it. A binding energy is the separate parts' energy less the pair's, so it's positive where they attract. At a fixed charge the parts share it in the cheapest way that their counted states allow, which may leave a hole (h⁺) or an electron (e⁻) to the crystal. At a given Fermi level each has its own stable charge, and electrons come and go at that level. A neutral defect is the lowest of its neutral state and its charged ones with their carriers given to the crystal, at the band's edge or self-trapped. Each charge has the lowest sites, shape and spin that were found for it, so a level may join states on unlike sites. Levels are thermodynamic. Stable charges, structures and unlabelled values are HSE06's. A level at or just beyond an edge is of a localised state, and may lie inside the real gap, above all where HSE06's is too narrow. Another functional's values are for the same charges, from its own valence band, and may lie outside its own gap. They're left out where no such state was obtained in it, or its lowest isn't counted. A state isn't counted if a carrier has over 30% of its weight spread on the far half of the atoms, so shallow, hydrogen-like levels are missing, and such a donor or acceptor shows as charged across the gap. Nor is one in which the host breaks down at an extreme charge, by joining its anions with more holes than the parts bring or by further atoms leaving their sites, though most that have a milder charge's shape do count, as do most pairs with v_O at +2. Such states weren't searched in full. A state's energy is its cell's less the perfect cell's, with its electrons exchanged at the valence band's top and no reservoir for its atoms. Its nearest atoms are in Å from its middle. An atom's moment is the spin in its share of the cell, which can be a neighbour's dangling bond's. A small v is a vacancy.", "notes_with_values_in_HSE06_unless_they_name_another_method": [], "band_gap_eV": {"HSE06": 5.3, "r2SCAN": 4.36}, "binding_energies": {"at_fixed_charge": [{"reaction": "Al_C(-1) + H_i(+1) → Al_C–H_i(0)", "binding_eV": {"HSE06": 2.57, "r2SCAN": 2.45, "r2SCAN_in_the_large_cell": 2.47}}, {"reaction": "Al_C(-1) + H_i(0) → Al_C–H_i(-1)", "binding_eV": {"HSE06": -0.3, "r2SCAN": -0.28, "r2SCAN_in_the_large_cell": -0.26}}, {"reaction": "Al_C(-1) + H_i(-1) → Al_C–H_i(-2)", "binding_eV": {"HSE06": -1.26, "r2SCAN": -1.23, "r2SCAN_in_the_large_cell": -1.21}}], "by_fermi_level_in_HSE06": [{"fermi_level": "the valence band's top", "reaction": "Al_C(+1) + H_i(+1) + 2 e⁻ → Al_C–H_i(0)", "binding_eV": {"HSE06": 1.6}}, {"fermi_level": "mid-gap", "reaction": "Al_C(-1) + H_i(0) → Al_C–H_i(0) + e⁻", "binding_eV": {"HSE06": 1.45}}, {"fermi_level": "the conduction band's bottom", "reaction": "Al_C(-1) + H_i(-1) → Al_C–H_i(-2)", "binding_eV": {"HSE06": -1.26}}], "between_neutral_defects_in_HSE06": {"binding_eV": {"HSE06": 3.23}, "with_their_carriers_in_the_crystal": []}}, "stable_charges_in_HSE06": [0, -1, -2], "charge_transition_levels": [{"transition": "(0/-1)", "above_valence_band_eV": {"HSE06": 4.4, "r2SCAN": 3.7, "r2SCAN_in_the_large_cell": 3.68}, "below_conduction_band_in_HSE06_eV": 0.9}, {"transition": "(-1/-2)", "above_valence_band_eV": {"HSE06": 4.89, "r2SCAN": 4.31, "r2SCAN_in_the_large_cell": 4.29}, "below_conduction_band_in_HSE06_eV": 0.41}], "parts_alone": {"Al_C": {"stable_charges_in_HSE06": [1, 0, -1], "charge_transition_levels": [{"transition": "(+1/0)", "above_valence_band_eV": {"HSE06": 0.09, "r2SCAN": -0.12, "r2SCAN_in_the_large_cell": -0.05}, "below_conduction_band_in_HSE06_eV": 5.22}, {"transition": "(0/-1)", "above_valence_band_eV": {"HSE06": 0.88, "r2SCAN": 0.57, "r2SCAN_in_the_large_cell": 0.6}, "below_conduction_band_in_HSE06_eV": 4.43}]}, "H_i": {"stable_charges_in_HSE06": [1, 0, -1], "charge_transition_levels": [{"transition": "(+1/0)", "above_valence_band_eV": {"HSE06": 1.54, "r2SCAN": 0.97, "r2SCAN_in_the_large_cell": 0.95}, "below_conduction_band_in_HSE06_eV": 3.77}, {"transition": "(0/-1)", "above_valence_band_eV": {"HSE06": 3.93, "r2SCAN": 3.36, "r2SCAN_in_the_large_cell": 3.34}, "below_conduction_band_in_HSE06_eV": 1.38}]}}, "states": [{"method": "HSE06, with r²SCAN's change to the finer mesh in its energy", "charge": 2, "stable_for_fermi_levels_eV": null, "net_spin_μB": 2, "structure": "One H lies between the sites, with 1 C at 1.02 Å. One Al lies 0.87 Å from a 4-fold site of C, with 1 H at 1.60 Å and 9 C at 1.78 to 2.28 Å. Those two atoms are 1.60 Å apart. Its largest moments, in μB, are 0.28 on C, 0.28 on C, 0.28 on C and 0.11 on Al.", "energy_eV": {"HSE06": -291.849}, "of_which_Kumagai_Oba_correction_eV": 1.256}, {"method": "HSE06, with r²SCAN's change to the finer mesh in its energy", "charge": 1, "stable_for_fermi_levels_eV": null, "net_spin_μB": 1, "structure": "One H lies between the sites, with 1 C at 1.09 Å. One Al lies on a 4-fold site of C, with 1 H at 1.46 Å and 6 C at 1.74 to 2.33 Å. Those two atoms are 1.46 Å apart. Its largest moments, in μB, are 0.19 on C and 0.16 on C.", "energy_eV": {"HSE06": -292.725}, "of_which_Kumagai_Oba_correction_eV": 0.339}, {"method": "HSE06, with r²SCAN's change to the finer mesh in its energy", "charge": 0, "stable_for_fermi_levels_eV": [0.0, 4.4], "net_spin_μB": 0, "structure": "One Al lies on a 4-fold site of C, with 1 H at 1.45 Å and 6 C at 1.72 to 2.34 Å. One H lies between the sites, with 1 C at 1.09 Å. Those two atoms are 1.45 Å apart.", "energy_eV": {"HSE06": -292.85}, "of_which_Kumagai_Oba_correction_eV": 0, "nearest_atoms": ["Al 0.16 -0.16 0.69", "H -0.16 0.16 -0.69", "C -0.93 0.93 -0.61", "C 1.11 1.03 1.49", "C -1.03 -1.11 1.49", "C 1.06 -1.06 -0.58", "C -1.79 -0.04 -1.40", "C 0.04 1.79 -1.40", "C -0.85 -0.95 -2.25", "C 0.95 0.85 -2.25", "C 0.06 -1.87 -1.37", "C 1.87 -0.06 -1.37"], "next_state_found": {"method": "HSE06", "higher_by_eV": {"HSE06": 0.46}, "net_spin_μB": 0, "structure": "One H lies between the sites, with 1 C at 1.03 Å. One Al lies on a 4-fold site of C, with 4 C at 1.78 to 1.85 Å. Those two atoms are 2.88 Å apart."}}, {"method": "HSE06, with r²SCAN's change to the finer mesh in its energy", "charge": -1, "stable_for_fermi_levels_eV": [4.4, 4.89], "net_spin_μB": 1, "structure": "One Al lies on a 4-fold site of C, with 4 C at 1.76 to 1.77 Å and 1 H at 1.92 Å. One H lies between the sites, with 2 C at 1.14 to 1.15 Å. Those two atoms are 1.92 Å apart. Of the host's other atoms, these have drawn apart: C–C from 1.54 to 2.26 Å. Its largest moments, in μB, are 0.34 on C, 0.31 on C and 0.11 on H.", "energy_eV": {"HSE06": -288.447}, "of_which_Kumagai_Oba_correction_eV": 0.234, "nearest_atoms": ["Al 0.66 -0.20 0.66", "H -0.66 0.20 -0.66", "C -0.17 1.10 -0.17", "C -1.35 -0.42 -1.35", "C 1.67 0.84 1.67", "C -0.42 -1.22 1.63", "C 1.63 -1.22 -0.42", "C -0.29 -1.15 -2.10", "C -2.10 -1.15 -0.29", "C -2.08 0.66 -2.08", "C 0.66 1.70 -1.17", "C -1.17 1.70 0.66"], "next_state_found": {"method": "HSE06", "higher_by_eV": {"HSE06": 0.37}, "net_spin_μB": 1, "structure": "One H lies between the sites, with 8 C at 1.57 to 1.87 Å and 1 Al at 1.60 Å. One Al lies on a 4-fold site of C, with 1 H at 1.60 Å and 4 C at 1.77 to 1.80 Å. Those two atoms are 1.60 Å apart. Its largest moments, in μB, are 0.38 on H."}}, {"method": "HSE06, with r²SCAN's change to the finer mesh in its energy", "charge": -2, "stable_for_fermi_levels_eV": [4.89, 5.3], "net_spin_μB": 0, "structure": "One Al lies on a 4-fold site of C, with 4 C at 1.73 to 1.78 Å and 1 H at 1.95 Å. One H lies between the sites, with 2 C at 1.10 to 1.24 Å. Those two atoms are 1.95 Å apart. Of the host's other atoms, these have drawn apart: C–C from 1.54 to 2.35 Å.", "energy_eV": {"HSE06": -283.557}, "of_which_Kumagai_Oba_correction_eV": 1.067, "nearest_atoms": ["Al 0.67 -0.25 0.67", "H -0.67 0.25 -0.67", "C -0.13 1.06 -0.13", "C -1.34 -0.55 -1.33", "C -0.37 -1.30 1.67", "C 1.67 -1.30 -0.37", "C 1.71 0.75 1.71", "C -2.04 0.55 -2.03", "C 0.71 1.64 -1.11", "C -1.11 1.64 0.71", "C -0.26 -1.24 -2.05", "C -2.05 -1.24 -0.26"], "next_state_found": {"method": "HSE06, with r²SCAN's change to the finer mesh in its energy", "higher_by_eV": {"HSE06": 0.08}, "net_spin_μB": 0, "structure": "One Al lies on a 4-fold site of C, with 1 H at 1.57 Å and 5 C at 1.76 to 2.20 Å. One H lies between the sites, with 1 C at 1.08 Å. Those two atoms are 1.57 Å apart. Of the host's other atoms, these have drawn apart: C–C from 1.54 to 2.12 Å."}}], "search": {"charges_tried": [-4, -3, -2, -1, 0, 1, 2, 3, 4], "r2SCAN_relaxations_in_the_small_cell": 458, "r2SCAN_relaxations_in_the_main_cell": 35, "HSE06_relaxations": 16}, "host_crystal": {"lattice": "relaxed in r²SCAN", "primitive_cell_Å": ["0.0000 1.7800 -1.7800", "-1.7800 -1.7800 0.0000", "0.0000 1.7800 1.7800"], "atoms_Å": ["C -1.3350 0.4450 -1.3350", "C -0.4450 1.3350 1.3350"], "static_permittivity_in_r2SCAN_xx_yy_zz": [5.8, 5.8, 5.8], "supercells": {"small": {"atoms": 96, "nearest_image_Å": 8.7}, "main": {"atoms": 216, "nearest_image_Å": 10.7, "matrix": [[-3, 0, 3], [-3, 0, -3], [-3, -6, -3]], "k_point": [0.23, -0.23, -0.25]}, "large": {"atoms": 512, "nearest_image_Å": 14.2}}}, "run_times": ["search of many r²SCAN relaxations, four at a time, in the small cell, 13 runs (96 to 97 atoms): 350 to 811 s each on 16 vCPUs (AMD EPYC, Intel Xeon).", "r²SCAN relaxation, in the main cell, 36 runs: 29 to 209 s each on 8 vCPUs (AMD EPYC, Intel Xeon).", "HSE06 band edges, in the primitive cell (2 atoms): 8 s on 32 vCPUs (AMD EPYC).", "r²SCAN band edges, in the primitive cell, 2 runs (2 atoms): 6 to 27 s each on 32 vCPUs (AMD EPYC).", "HSE06 relaxation, in the main cell, 17 runs: 4 to 13 s each on one H100.", "r²SCAN single point, in the main cell on 2×2×2 k-points, 18 runs: 26 to 100 s each on 16 vCPUs (AMD EPYC).", "r²SCAN single point, in the main cell, 9 runs: 22 to 92 s each on 8 vCPUs (AMD EPYC, Intel Xeon).", "r²SCAN relaxation, in the large cell: 44 s on 32 vCPUs (AMD EPYC).", "r²SCAN relaxation, in the large cell, 4 runs: 5 to 10 s each on one H100."]}